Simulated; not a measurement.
{"case": "Cu as an interstitial at the interface of GaAs on Ge(110)", "method": "The results below are calculated by density functional theory, and not measured. Each follows the name of its functional. The learned potential PET-MAD relaxed 118 starting structures. From its lowest, the roomiest holes and displacements of the best, r²SCAN in our DFT code (PAW, 500 eV, Gaussian smearing of 0.1 eV) relaxed 42 to 0.02 eV/Å on a shifted 3×2 k-mesh, and gave the listed sites' values on 8×6. The cell keeps the clean superlattice's size. HSE06, also in our DFT code, ran on the whole cell at r²SCAN's structures. Its value is its difference from r²SCAN on 3×2, added to r²SCAN's. Taking that on 2×2 instead moves the energies and shifts that are given by up to 0.02 eV. Band edges are the bulk crystal's in the same functional, placed in the cell by the potential at its atoms. A site has spin only where a moment is given. Nothing has spin–orbit coupling.", "check_against_measurements": "Eight partition energies, of B, P and As between Si or Ge and SiGe and of Be and Zn at junctions on GaAs and InP, were compared with values worked out from measured concentrations, after scaling to the measured alloy where that differed. r²SCAN had the preferred side right in all eight and missed them by 0.05 eV (root mean square), and HSE06 by 0.07 eV, against 0.12 eV for guessing no preference. Arsenic was tested only against Ge, and the values on Si are means over two ordered alloys, of which that with 25% Ge gave P no preference. No measurement tested the segregation energies to the interface itself, the shifts, the offsets, any interstitial, any other dopant or host, or any other sort of junction.", "numerical_checks": "In 13 cases at such junctions, r²SCAN single points in VASP came within 0.02 eV of our DFT code's for one segregation energy each and any shift, and a finer k-mesh moved those by up to 0.02 eV. A longer search found no lower site for that energy. In eight more, with Li, Na, Cu, Br, Tl, Pb, Sc and Cd, r²SCAN in VASP came within 0.03 eV.", "limits": "This is one ordered interface at 0 K, with one dopant atom in each cell. It has no steps, dislocations, vacancies, clusters or second phases, which can dominate a real sample, and nothing tests whether so much of the dopant would dissolve.", "interface": "Calculated figures here are r²SCAN's, unless another method is named. The cell is a coherent (110) superlattice of 28 Å of Ge and 28 Å of GaAs, in the diamond and zinc-blende structures, at r²SCAN's lattice constant of Ge (a = 5.676 Å). The GaAs is stretched by 0.2% in the plane. Each interface has as many Ge–Ga as Ge–As bonds, and so is neutral. The atoms and the period were relaxed in r²SCAN from the ideal lattice's sites. No intermixed or stepped interface was tried, and there are no dislocations.", "definitions": "The segregation energy is that of the cell with Cu on the lowest site found at the interface, less that with it on the lowest found in one side's interior, both as an interstitial. It is negative where the dopant prefers the interface, which reaches from about 4.0 Å under the boundary to 4.0 Å over it. The boundary is the height at which Ge, below, meets GaAs. The energies in sites count from that lowest site at the interface. Every cell is neutral and has one dopant, so in an interior too the dopants form a sheet. Its carriers can pass to the other side, 1 to 2 nm away, so that reference isn't a bulk crystal's at a set Fermi level. The shift is the rise that the dopant gives to the bands of GaAs against those of Ge, from the electrostatic potential at each side's deep atoms, followed along its slope to the boundary. Only one of the cell's two interfaces is doped. An offset is the edge of GaAs less that of Ge. Cu was also tried in place of Ge, with DFT only where the potential put that near the lowest. Sites that replace different atoms are compared at the chemical potentials that the crystals Ge and GaAs set. It wasn't tried in place of As or Ga, where it may lie lower.", "warnings": ["There is no value at a lower density, so how far the results are from a lone dopant's is untested.", "Some of these results are doubtful; see the notes after them."], "dopant_density_in_1e14_per_cm2": 1.46, "segregation_energy_eV": {"from the interior of Ge": {"r2SCAN": -0.02, "HSE06": -0.01}, "from the interior of GaAs": {"r2SCAN": -0.22, "HSE06": -0.21}}, "band_offset_shift_eV": {"r2SCAN": null, "HSE06": null}, "lowest_site_at_the_interface": {"relaxed_in": "r2SCAN", "place": "the interface", "sort": "as an interstitial", "height_over_the_boundary_A": -0.8, "neighbours": "1 As at 2.45 Å, 4 Ge at 2.52 to 2.72 Å and 2 Ga at 2.69 to 2.71 Å"}, "partition_energy_eV": {"inside GaAs less inside Ge": {"r2SCAN": 0.2, "HSE06": 0.21}}, "band_offsets_eV": {"r2SCAN": {"clean": {"valence": -0.52, "conduction": 0.06}}, "HSE06": {"clean": {"valence": -0.56, "conduction": 0.02}}}, "sites": [{"relaxed_in": "r2SCAN", "place": "the interior of Ge", "sort": "in place of Ge", "height_over_the_boundary_A": -15.0, "neighbours": "4 Ge at 2.33 to 2.35 Å", "replaces_atom": 37, "counts_as_the_interface": false, "energy_eV": {"r2SCAN": -0.46}}, {"relaxed_in": "r2SCAN", "place": "the interior of Ge", "sort": "as an interstitial", "height_over_the_boundary_A": -15.0, "neighbours": "10 Ge at 2.50 to 2.91 Å", "counts_as_the_interface": false, "energy_eV": {"r2SCAN": 0.02}}, {"relaxed_in": "r2SCAN", "place": "the interior of Ge", "sort": "as an interstitial", "height_over_the_boundary_A": -13.0, "neighbours": "10 Ge at 2.50 to 2.91 Å", "counts_as_the_interface": false, "energy_eV": {"r2SCAN": 0.02, "HSE06": 0.01}}, {"relaxed_in": "r2SCAN", "place": "the interface", "sort": "as an interstitial", "height_over_the_boundary_A": -2.9, "neighbours": "9 Ge at 2.47 to 2.93 Å", "counts_as_the_interface": true, "energy_eV": {"r2SCAN": 0.01, "HSE06": 0.01}, "band_offset_shift_eV": {"r2SCAN": null, "HSE06": null}}, {"relaxed_in": "r2SCAN", "place": "the first atomic layer of Ge", "sort": "in place of Ge", "height_over_the_boundary_A": -0.9, "neighbours": "1 As at 2.31 Å and 3 Ge at 2.37 to 2.38 Å", "replaces_atom": 82, "counts_as_the_interface": true, "energy_eV": {"r2SCAN": -0.58, "HSE06": -0.17}, "band_offset_shift_eV": {"r2SCAN": null, "HSE06": null}}, {"relaxed_in": "r2SCAN", "place": "the interface", "sort": "as an interstitial", "height_over_the_boundary_A": -0.8, "neighbours": "1 As at 2.45 Å, 4 Ge at 2.52 to 2.72 Å and 2 Ga at 2.69 to 2.71 Å", "counts_as_the_interface": true, "energy_eV": {"r2SCAN": 0.0, "HSE06": 0.0}, "band_offset_shift_eV": {"r2SCAN": null, "HSE06": null}}, {"relaxed_in": "r2SCAN", "place": "the interface", "sort": "as an interstitial", "height_over_the_boundary_A": 1.2, "neighbours": "3 As at 2.47 to 2.50 Å, 1 Ge at 2.56 Å and 4 Ga at 2.71 to 2.87 Å", "counts_as_the_interface": true, "energy_eV": {"r2SCAN": 0.09}, "band_offset_shift_eV": {"r2SCAN": null}}, {"relaxed_in": "r2SCAN", "place": "the interface", "sort": "as an interstitial", "height_over_the_boundary_A": 3.1, "neighbours": "4 As at 2.48 to 2.52 Å and 6 Ga at 2.82 to 2.93 Å", "counts_as_the_interface": true, "energy_eV": {"r2SCAN": 0.14}, "band_offset_shift_eV": {"r2SCAN": null}}, {"relaxed_in": "r2SCAN", "place": "the interior of GaAs", "sort": "as an interstitial", "height_over_the_boundary_A": 13.0, "neighbours": "4 Ga at 2.46 to 2.75 Å and 3 As at 2.62 to 2.63 Å", "counts_as_the_interface": false, "energy_eV": {"r2SCAN": 0.38}}, {"relaxed_in": "r2SCAN", "place": "the interior of GaAs", "sort": "as an interstitial", "height_over_the_boundary_A": 13.0, "neighbours": "4 As at 2.49 to 2.51 Å and 6 Ga at 2.78 to 2.91 Å", "counts_as_the_interface": false, "energy_eV": {"r2SCAN": 0.22, "HSE06": 0.21}}], "change_in_an_electrons_potential_energy": {"about": "In r²SCAN, with the dopant on that lowest site: the median over the other atoms in slices of 4 Å, against the deep atoms of Ge.", "height_over_the_boundary_A": [-26, -22, -18, -14, -10, -6, -2, 2, 6, 10, 14, 18, 22, 26], "eV": [0.01, 0.01, 0.02, 0.01, -0.01, -0.05, -0.16, -0.19, -0.14, -0.1, -0.07, -0.05, -0.03, -0.01]}, "why_null": ["For r²SCAN's shift, HSE06's shift and a shift in sites: the doped cell has a partly filled band or bent bands, so that the shift depends on where it's read."], "structures": {"about": "Cartesian positions in Å, both relaxed in r²SCAN. The doped one has the lowest site at the interface, and began with the dopant in a hole of the clean one. Atoms count from 1.", "cell": [[6.9517, 0.0, 0.0], [0.0, 9.8311, 0.0], [0.0, 0.0, 56.123]], "boundary_z": 27.78, "clean": ["Ge 0.019 -0.013 0.738", "Ge 2.336 3.264 0.738", "Ge 4.653 6.541 0.738", "Ge 4.656 8.997 0.683", "Ge 0.021 2.443 0.683", "Ge 2.338 5.720 0.683", "Ge 1.227 8.964 2.706", "Ge 3.544 2.410 2.706", "Ge 5.861 5.687 2.706", "Ge 3.544 -0.049 2.719", "Ge 5.862 3.228 2.719", "Ge 1.227 6.505 2.719", "Ge 4.695 8.970 4.725", "Ge 0.060 2.416 4.725", "Ge 2.377 5.693 4.725", "Ge 0.061 -0.043 4.710", "Ge 2.378 3.234 4.710", "Ge 4.695 6.511 4.710", "Ge 3.538 -0.044 6.728", "Ge 5.855 3.233 6.728", "Ge 1.221 6.511 6.728", "Ge 1.220 8.970 6.718", "Ge 3.537 2.415 6.718", "Ge 5.854 5.692 6.718", "Ge 0.062 -0.043 8.726", "Ge 2.379 3.234 8.726", "Ge 4.696 6.511 8.726", "Ge 4.695 8.970 8.732", "Ge 0.061 2.416 8.732", "Ge 2.378 5.693 8.733", "Ge 1.219 8.970 10.732", "Ge 3.537 2.416 10.732", "Ge 5.854 5.693 10.732", "Ge 3.538 -0.043 10.737", "Ge 5.855 3.234 10.737", "Ge 1.220 6.511 10.737", "Ge 4.695 8.970 12.743", "Ge 0.060 2.416 12.743", "Ge 2.378 5.693 12.743", "Ge 0.061 -0.044 12.738", "Ge 2.379 3.234 12.738", "Ge 4.696 6.511 12.738", "Ge 3.537 -0.043 14.748", "Ge 5.854 3.234 14.748", "Ge 1.220 6.511 14.748", "Ge 1.219 8.970 14.744", "Ge 3.536 2.416 14.744", "Ge 5.853 5.693 14.744", "Ge 0.061 -0.043 16.750", "Ge 2.378 3.234 16.750", "Ge 4.696 6.511 16.750", "Ge 4.695 8.970 16.755", "Ge 0.060 2.416 16.755", "Ge 2.377 5.693 16.755", "Ge 1.218 8.970 18.755", "Ge 3.536 2.416 18.755", "Ge 5.853 5.693 18.755", "Ge 3.537 -0.043 18.761", "Ge 5.854 3.234 18.761", "Ge 1.219 6.511 18.761", "Ge 4.695 8.970 20.769", "Ge 0.060 2.416 20.769", "Ge 2.377 5.693 20.769", "Ge 0.061 -0.043 20.759", "Ge 2.378 3.234 20.759", "Ge 4.696 6.511 20.759", "Ge 3.536 -0.043 22.777", "Ge 5.853 3.234 22.777", "Ge 1.218 6.511 22.777", "Ge 1.218 8.970 22.762", "Ge 3.535 2.416 22.762", "Ge 5.852 5.694 22.762", "Ge 0.068 -0.048 24.769", "Ge 2.385 3.229 24.769", "Ge 4.702 6.506 24.769", "Ge 4.702 8.964 24.782", "Ge 0.067 2.410 24.782", "Ge 2.384 5.687 24.782", "Ge 1.179 8.997 26.805", "Ge 3.496 2.443 26.805", "Ge 5.813 5.721 26.805", "Ge 3.494 -0.013 26.750", "Ge 5.811 3.264 26.750", "Ge 1.176 6.541 26.750", "As 4.599 9.035 28.805", "As -0.036 2.481 28.805", "As 2.282 5.759 28.805", "Ga -0.019 0.012 28.759", "Ga 2.298 3.289 28.759", "Ga 4.615 6.566 28.759", "Ga 3.405 0.049 30.794", "Ga 5.722 3.326 30.794", "Ga 1.087 6.603 30.794", "As 1.091 9.059 30.805", "As 3.408 2.505 30.805", "As 5.725 5.782 30.805", "Ga -0.062 0.042 32.807", "Ga 2.255 3.319 32.807", "Ga 4.572 6.596 32.807", "As 4.573 9.054 32.792", "As -0.061 2.500 32.792", "As 2.256 5.777 32.792", "As 1.098 9.054 34.805", "As 3.415 2.500 34.805", "As 5.732 5.777 34.805", "Ga 3.414 0.042 34.797", "Ga 5.731 3.319 34.797", "Ga 1.097 6.596 34.797", "As 4.574 9.053 36.799", "As -0.061 2.499 36.799", "As 2.257 5.776 36.800", "Ga -0.061 0.042 36.806", "Ga 2.256 3.319 36.806", "Ga 4.573 6.596 36.806", "Ga 3.414 0.042 38.802", "Ga 5.732 3.319 38.802", "Ga 1.097 6.596 38.802", "As 1.098 9.053 38.806", "As 3.416 2.499 38.806", "As 5.733 5.776 38.806", "Ga -0.061 0.042 40.807", "Ga 2.256 3.319 40.807", "Ga 4.573 6.596 40.807", "As 4.574 9.053 40.804", "As -0.060 2.499 40.804", "As 2.257 5.776 40.804", "As 1.098 9.053 42.808", "As 3.416 2.499 42.808", "As 5.733 5.776 42.808", "Ga 3.415 0.042 42.805", "Ga 5.732 3.319 42.805", "Ga 1.097 6.596 42.805", "As 4.574 9.053 44.806", "As -0.060 2.499 44.806", "As 2.257 5.776 44.806", "Ga -0.061 0.042 44.810", "Ga 2.256 3.319 44.810", "Ga 4.573 6.596 44.810", "Ga 3.414 0.042 46.806", "Ga 5.732 3.319 46.806", "Ga 1.097 6.596 46.806", "As 1.098 9.054 46.812", "As 3.415 2.500 46.812", "As 5.733 5.777 46.812", "Ga -0.062 0.042 48.815", "Ga 2.255 3.319 48.815", "Ga 4.573 6.596 48.815", "As 4.574 9.054 48.806", "As -0.061 2.500 48.806", "As 2.257 5.777 48.806", "As 1.098 9.054 50.819", "As 3.415 2.500 50.820", "As 5.732 5.777 50.820", "Ga 3.414 0.043 50.805", "Ga 5.731 3.320 50.805", "Ga 1.097 6.597 50.805", "As 4.567 9.059 52.807", "As -0.068 2.505 52.807", "As 2.250 5.782 52.807", "Ga -0.071 0.049 52.818", "Ga 2.246 3.326 52.818", "Ga 4.564 6.603 52.818", "Ga 3.457 0.012 54.852", "Ga 5.774 3.289 54.852", "Ga 1.140 6.566 54.852", "As 1.124 9.036 54.806", "As 3.441 2.481 54.806", "As 5.758 5.758 54.806"], "doped": ["Ge 0.021 -0.014 0.734", "Ge 2.338 3.263 0.734", "Ge 4.655 6.540 0.734", "Ge 4.659 8.996 0.678", "Ge 0.024 2.442 0.678", "Ge 2.342 5.719 0.678", "Ge 1.233 8.962 2.699", "Ge 3.550 2.408 2.699", "Ge 5.867 5.685 2.699", "Ge 3.550 -0.050 2.713", "Ge 5.867 3.227 2.712", "Ge 1.232 6.504 2.712", "Ge 4.703 8.967 4.716", "Ge 0.069 2.413 4.716", "Ge 2.386 5.690 4.715", "Ge 0.069 -0.045 4.702", "Ge 2.386 3.232 4.701", "Ge 4.703 6.509 4.701", "Ge 3.549 -0.047 6.718", "Ge 5.866 3.230 6.717", "Ge 1.232 6.507 6.717", "Ge 1.232 8.966 6.707", "Ge 3.549 2.411 6.706", "Ge 5.866 5.689 6.705", "Ge 0.076 -0.048 8.713", "Ge 2.393 3.229 8.712", "Ge 4.710 6.506 8.711", "Ge 4.710 8.964 8.719", "Ge 0.076 2.410 8.718", "Ge 2.393 5.687 8.717", "Ge 1.237 8.963 10.717", "Ge 3.555 2.409 10.715", "Ge 5.872 5.686 10.713", "Ge 3.555 -0.049 10.722", "Ge 5.872 3.228 10.721", "Ge 1.238 6.505 10.720", "Ge 4.716 8.962 12.725", "Ge 0.082 2.408 12.722", "Ge 2.399 5.685 12.721", "Ge 0.082 -0.051 12.722", "Ge 2.399 3.227 12.719", "Ge 4.716 6.504 12.717", "Ge 3.560 -0.051 14.730", "Ge 5.878 3.226 14.726", "Ge 1.244 6.502 14.725", "Ge 1.243 8.960 14.725", "Ge 3.560 2.407 14.721", "Ge 5.878 5.684 14.718", "Ge 0.087 -0.053 16.730", "Ge 2.405 3.224 16.725", "Ge 4.723 6.503 16.721", "Ge 4.721 8.961 16.733", "Ge 0.088 2.406 16.728", "Ge 2.407 5.683 16.728", "Ge 1.249 8.959 18.733", "Ge 3.567 2.406 18.725", "Ge 5.886 5.681 18.718", "Ge 3.567 -0.053 18.741", "Ge 5.883 3.225 18.732", "Ge 1.252 6.501 18.733", "Ge 4.728 8.954 20.746", "Ge 0.094 2.405 20.736", "Ge 2.418 5.682 20.732", "Ge 0.091 -0.053 20.737", "Ge 2.410 3.226 20.725", "Ge 4.729 6.497 20.714", "Ge 3.566 -0.056 22.751", "Ge 5.891 3.223 22.739", "Ge 1.251 6.510 22.734", "Ge 1.243 8.968 22.744", "Ge 3.578 2.398 22.714", "Ge 5.898 5.680 22.708", "Ge 0.096 -0.057 24.757", "Ge 2.419 3.200 24.717", "Ge 4.754 6.505 24.706", "Ge 4.731 8.960 24.759", "Ge 0.099 2.395 24.744", "Ge 2.441 5.671 24.739", "Ge 1.191 9.005 26.810", "Ge 3.519 2.425 26.784", "Ge 5.804 5.713 26.791", "Ge 3.505 -0.050 26.740", "Ge 5.843 3.249 26.727", "Ge 1.192 6.548 26.759", "As 4.595 9.035 28.810", "As -0.035 2.484 28.813", "As 2.205 5.811 28.942", "Ga -0.020 0.013 28.763", "Ga 2.292 3.297 28.778", "Ga 4.589 6.572 28.783", "Ga 3.390 0.049 30.802", "Ga 5.714 3.327 30.803", "Ga 0.984 6.656 30.920", "As 1.061 9.095 30.835", "As 3.402 2.507 30.815", "As 5.662 5.779 30.842", "Ga -0.092 0.066 32.835", "Ga 2.233 3.325 32.818", "Ga 4.517 6.606 32.841", "As 4.548 9.063 32.809", "As -0.086 2.519 32.814", "As 2.210 5.783 32.850", "As 1.070 9.065 34.827", "As 3.390 2.509 34.820", "As 5.691 5.791 34.833", "Ga 3.386 0.052 34.814", "Ga 5.703 3.337 34.818", "Ga 1.055 6.608 34.845", "As 4.546 9.065 36.817", "As -0.087 2.511 36.817", "As 2.225 5.785 36.834", "Ga -0.089 0.054 36.826", "Ga 2.229 3.328 36.822", "Ga 4.539 6.609 36.833", "Ga 3.389 0.052 38.820", "Ga 5.707 3.329 38.819", "Ga 1.068 6.606 38.831", "As 1.073 9.063 38.824", "As 3.391 2.509 38.821", "As 5.705 5.786 38.827", "Ga -0.084 0.051 40.824", "Ga 2.233 3.328 40.822", "Ga 4.549 6.605 40.827", "As 4.552 9.062 40.818", "As -0.082 2.508 40.818", "As 2.234 5.784 40.825", "As 1.079 9.061 42.821", "As 3.397 2.507 42.820", "As 5.713 5.784 42.823", "Ga 3.395 0.050 42.819", "Ga 5.712 3.327 42.819", "Ga 1.077 6.604 42.824", "As 4.558 9.060 44.816", "As -0.076 2.506 44.816", "As 2.241 5.782 44.819", "Ga -0.078 0.049 44.822", "Ga 2.239 3.326 44.821", "Ga 4.556 6.603 44.824", "Ga 3.401 0.048 46.816", "Ga 5.718 3.325 46.815", "Ga 1.083 6.602 46.818", "As 1.085 9.059 46.820", "As 3.403 2.504 46.820", "As 5.720 5.782 46.821", "Ga -0.072 0.047 48.822", "Ga 2.245 3.324 48.822", "Ga 4.562 6.601 48.823", "As 4.564 9.058 48.811", "As -0.070 2.503 48.811", "As 2.247 5.780 48.813", "As 1.092 9.056 50.822", "As 3.409 2.502 50.822", "As 5.726 5.779 50.823", "Ga 3.407 0.046 50.809", "Ga 5.724 3.323 50.809", "Ga 1.090 6.600 50.810", "As 4.564 9.060 52.807", "As -0.070 2.506 52.807", "As 2.247 5.783 52.807", "Ga -0.075 0.051 52.820", "Ga 2.243 3.328 52.820", "Ga 4.560 6.605 52.820", "Ga 3.456 0.013 54.851", "Ga 5.774 3.290 54.851", "Ga 1.139 6.567 54.851", "As 1.124 9.036 54.803", "As 3.441 2.482 54.803", "As 5.758 5.759 54.803", "Cu 3.386 4.962 26.967"]}, "notes_on_the_results": {"warnings": ["At the interface r²SCAN puts Cu 0.58 eV lower in place of Ge, so the main values aren't those of its lowest site.", "Inside Ge, r²SCAN puts Cu 0.48 eV lower in place of Ge, so the main value from there isn't counted from its lowest site."]}, "run_times": ["r²SCAN relaxation in our DFT code, 37 runs (168 to 169 atoms): 237 to 936 s each on 16 vCPUs (AMD EPYC, Intel Xeon).", "search of the dopant's sites with the learned potential PET-MAD (168 atoms): 379 s on 16 vCPUs (AMD EPYC).", "r²SCAN single point in our DFT code, 18 runs (2 to 169 atoms): 6 to 705 s each on 16 vCPUs (AMD EPYC, Intel Xeon).", "r²SCAN relaxation in our DFT code, 6 runs (169 atoms): 492 to 930 s each on 32 vCPUs (AMD EPYC).", "r²SCAN single point in our DFT code, 11 runs (168 to 169 atoms): 612 to 1,268 s each on 32 vCPUs (AMD EPYC).", "HSE06 single point in our DFT code, 6 runs (168 to 169 atoms): 191 to 510 s each on 60 vCPUs (AMD EPYC, Intel Xeon).", "HSE06 single point in our DFT code, 6 runs (168 to 169 atoms): 191 to 309 s each on 32 vCPUs (AMD EPYC).", "HSE06 single point in our DFT code (2 atoms): 15 s on 16 vCPUs (AMD EPYC).", "r²SCAN band edges of a bulk crystal in our DFT code, 4 runs (2 atoms): 4 to 11 s each on 16 vCPUs (AMD EPYC).", "HSE06 band edges of a bulk crystal in our DFT code, 2 runs (2 atoms): 6 to 10 s each on 16 vCPUs (AMD EPYC)."]}